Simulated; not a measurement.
{"formula": "K2SiO3", "space_group": "P2_1/c", "property": "relaxed structure and ground state", "method": {"name": "LDA", "program": "dft", "in_general": "The crystal is relaxed with density functional theory in a plane-wave PAW code, using LDA, the local density approximation, with spin. DFT starts from a learned potential's guess (PET-MAD or PET-OMat) where that lies near the starting structure, and from the starting structure too where the guess goes far. A few collinear magnetic orders are tried wherever a moment survives, and the relaxation keeps the starting symmetry unless such an order lowers it. All this is at 0 K, for perfectly ordered crystals, without zero-point energy, spin–orbit coupling, a Hubbard U or long-range dispersion forces.", "caveats": ["Its PAW files were made for PBE, and in tests two programs' LDA formation energies typically differed by 0.01 eV per atom, and by 0.02 in oxides."]}, "structure": {"cell": {"a": 6.132, "b": 12.492, "c": 15.403, "beta": 107.17}, "sites": [["K", "4e", 0.0276, 0.117, 0.419], ["K", "4e", 0.112, 0.1151, 0.8586], ["K", "4e", 0.1066, 0.7012, 0.2995], ["K", "4e", 0.2682, 0.5848, 0.5277], ["K", "4e", 0.3432, 0.5021, 0.7791], ["K", "4e", 0.4187, 0.639, 0.9983], ["Si", "4e", 0.1737, 0.1145, 0.635], ["Si", "4e", 0.2734, 0.1514, 0.1002], ["Si", "4e", 0.4758, 0.2474, 0.287], ["O", "4e", 0.0658, 0.5809, 0.8518], ["O", "4e", 0.098, 0.0626, 0.115], ["O", "4e", 0.1313, 0.2327, 0.5816], ["O", "4e", 0.2654, 0.7295, 0.6561], ["O", "4e", 0.2882, 0.0341, 0.5803], ["O", "4e", 0.3093, 0.1957, 0.3383], ["O", "4e", 0.3546, 0.1394, 0.7376], ["O", "4e", 0.3903, 0.1279, 0.023], ["O", "4e", 0.4778, 0.1707, 0.1984]], "relaxed_in": "LDA", "starting_structure": "a measured one from the Crystallography Open Database", "before_relaxation": {"space_group": "P2_1/c", "cell": {"a": 6.27, "b": 12.808, "c": 15.788, "beta": 107.47}, "sites": [["K", "4e", 0.0203, 0.1136, 0.4194], ["K", "4e", 0.1092, 0.1185, 0.8619], ["K", "4e", 0.1189, 0.6938, 0.3005], ["K", "4e", 0.2738, 0.5856, 0.5283], ["K", "4e", 0.3442, 0.5062, 0.7802], ["K", "4e", 0.4253, 0.645, 0.9961], ["Si", "4e", 0.1718, 0.1206, 0.6372], ["Si", "4e", 0.2729, 0.1506, 0.1034], ["Si", "4e", 0.467, 0.245, 0.2875], ["O", "4e", 0.0604, 0.5869, 0.8501], ["O", "4e", 0.1018, 0.0627, 0.1131], ["O", "4e", 0.1327, 0.2363, 0.5846], ["O", "4e", 0.28, 0.7324, 0.655], ["O", "4e", 0.2825, 0.0426, 0.5838], ["O", "4e", 0.3049, 0.1966, 0.3375], ["O", "4e", 0.3492, 0.1441, 0.7373], ["O", "4e", 0.3991, 0.1306, 0.0325], ["O", "4e", 0.4681, 0.1689, 0.2026]]}}, "values": {"volume_Å3_per_atom": 15.66, "density_g_per_cm3": 2.73, "formation_energy_eV_per_atom": -2.62, "band_gap_eV": 4.05, "least_direct_gap_eV": 4.06, "magnetic_order": "none"}, "measured": ["Measured at an unlisted temperature: a = 6.270 Å, b = 12.808 Å, c = 15.788 Å and β = 107.47° (Revue de Chimie Minerale 18, 593, 1981; COD 1530995). The relaxed volume is 6.8% smaller. In the measured cell, the relaxed fractional coordinates put every atom within 0.15 Å of its measured place."], "notes_on_the_results": {"notes": ["Relaxed K₂SiO₃: space group P2_1/c, 72 atoms in the primitive cell, 15.66 Å³ per atom, 2.73 g/cm³", "Neighbours: K1 has 6 O at 2.60 to 2.80 Å. K2 has 6 O (5 at 2.61 to 2.72 and 1 at 3.13 Å). K3 has 6 O at 2.57 to 2.87 Å [1 more O at 3.37 Å]. K4 has 5 O at 2.50 to 2.77 Å [distorted KO₅ square pyramid; 1 more O at 3.41 Å]. K5 has 6 O at 2.50 to 2.74 Å [1 more O at 3.37 Å]. K6 has 8 O (4 at 2.67 to 2.77 and 4 at 3.19 to 3.54 Å) and 2 K at 3.27 and 3.35 Å [1 more O at 4.05 Å]. Si1, Si2 and Si3 have 4 O at 1.59 to 1.67 Å [SiO₄ tetrahedron, angles 103 to 118°]. O1 and O6 have 1 Si at 1.60 Å and 5 K at 2.50 to 3.13 Å. O2 and O5 have 1 Si at 1.60 to 1.61 Å and 5 K at 2.65 to 2.77 Å. O3 has 2 Si at 1.67 Å (133° apart) and 5 K (2 at 2.78 to 2.80 and 3 at 3.41 to 3.54 Å). O4 has 1 Si at 1.60 Å and 6 K (4 at 2.65 to 2.80 and 2 at 3.29 to 3.37 Å). O7 and O9 have 2 Si at 1.67 Å (130 to 132° apart) and 2 K at 2.57 to 2.74 Å. O8 has 1 Si at 1.59 Å and 4 K (3 at 2.50 to 2.77 and 1 at 3.19 Å). The shortest Si–Si distance is 3.02 Å and K–Si 3.15 Å.", "Formation energy: −2.620 eV per atom, from bcc K (space group Im-3m), Si (space group Fd-3m) and O₂ molecules.", "Magnetism: no moments survive from a start with parallel spins.", "Band gap (LDA): 4.05 eV, indirect, from the zone-boundary point k = (0.5, 0.5, 0) to Γ. The least direct gap is 4.06 eV, at Γ. Here k is in the reciprocal axes of the conventional cell."]}, "run_times": {"this_calculation": ["The learned potential PET-MAD, first guess at the structure, which DFT may not use (72 atoms): 20 s on 4 vCPUs (AMD EPYC).", "LDA single point, 2 runs (72 atoms): 46 s (8 k-points, spin-polarised) and 48 s (45 k-points) on 16 vCPUs (Intel Xeon).", "LDA relaxation (72 atoms, 8 k-points, 6 steps): 35 s on 16 vCPUs (AMD EPYC).", "LDA single point with band energies, 2 runs (72 atoms, 8 k-points): 63 s (bands at 26 k-points) and 71 s (bands at 37 k-points) on 16 vCPUs.", "Together these used 71 vCPU-minutes."]}}